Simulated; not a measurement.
{"formula": "Mn3Ga2O8", "space_group": "C2/m", "property": "band gap and magnetic moments under pressure", "method": {"name": "r²SCAN+U (U = 1.7 eV on Mn), from cells of slightly less and more volume with the shape and atoms relaxed, at 0 K", "program": "dft", "known_error": "In our tests of r²SCAN on nine mostly stiff crystals without moments, the gap's dE/d ln V was on average 1.0 eV from the measured one and its dE/dP 7 meV per GPa, though a soft crystal's error per GPa can be many times that, and those tests say nothing of a magnet's slopes."}, "notes": ["The remaining notes are on the crystal's structure and ground state.", "In our tests on oxides, the gap in r²SCAN with a U missed measured ones by 0.5 eV on average, and was about as often too wide as too narrow.", "r²SCAN+U can choose the wrong magnetic order, or give one to a crystal that really has none."], "caution": "Some of these results are doubtful; see the notes after them.", "structure": {"cell": {"a": 9.516, "b": 5.592, "c": 5.311, "beta": 92.54}, "sites": [["Mn", "2a", 0, 0, 0], ["Mn", "4h", 0, 0.2524, 0.5], ["Ga", "4i", 0.2942, 0, 0.9292], ["O", "4i", 0.0907, 0, 0.325], ["O", "4i", 0.3928, 0, 0.6389], ["O", "8j", 0.1319, 0.2274, 0.882]], "relaxed_in": "r²SCAN+U (U = 1.7 eV on Mn)", "starting_structure": "a calculated one from the Alexandria database"}, "values": {"gap_slope_with_pressure_meV_per_GPa": null, "gap_slope_with_log_volume_eV": null, "least_direct_gap_slope_with_log_volume_eV": null, "log_moment_slope_with_log_volume": 0.21, "hydrostatic_bulk_modulus_GPa": 114}, "ground_state": {"method": "r²SCAN+U", "program": "dft", "energy_above_hull_meV_per_atom": 12, "band_gap_eV": 1.65, "magnetic_order": "antiferromagnetic"}, "notes_on_the_results": {"notes": ["With 2% less and more volume (steps of 0.02 in ln V), and the shape and atoms relaxed, in the same magnetic order, the pressure changes by +2.43 and −2.13 GPa, which is a bulk modulus of 114 GPa. Each 1% of volume changes a by 0.38%, b by 0.15% and c by 0.46%, and the angles too.", "The r²SCAN+U gap changes by −56 meV when squeezed and by +43 meV when stretched. Those make no single slope. The squeezed side alone gives a dE/d ln V of 2.79 eV and the stretched side 2.17, and neither counts as a result.", "The least direct gap changes by −65 meV when squeezed and by +52 meV when stretched. Those make no single slope. The squeezed side alone gives a dE/d ln V of 3.27 eV and the stretched side 2.58, and neither counts as a result.", "The integral of the spin density's size, which is 0.89 μB per atom, changes by −0.43% when squeezed and by +0.42% when stretched, so d ln m/d ln V is 0.21."]}, "run_times": {"this_property": ["r²SCAN+U relaxation in a fixed cell, 11 runs (26 atoms, 147 k-points, spin-polarised): from 33 s (2 steps) to 77 s (5 steps) on 16 vCPUs (AMD EPYC), summing to 11 min.", "r²SCAN+U single point with band energies, 3 runs (26 atoms, 147 k-points, bands at 38 k-points, spin-polarised): 33 to 36 s each on 16 vCPUs (AMD EPYC), summing to 1.7 min.", "Together these used 3.4 vCPU-hours."]}}